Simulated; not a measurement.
{"formula": "CoPdO2", "space_group": "R-3m", "property": "surface energy and work function", "of": {"face": "(0 1 -1 2)", "termination": "O, with CoPd at 0.53 Å beneath it as cut"}, "method": {"name": "r²SCAN+U (U = 2.3 eV on Co) on a slab", "program": "dft", "known_error": "In our r²SCAN tests, work functions were 0.2 eV too low on average and up to 0.7 (37 faces of 16 crystals), and five elements' mean surface energies within 21% of measurement; compounds' are untested. No slab in those tests had a U."}, "notes": ["The slab has no spin, so any moment that Co would take up at the face is left out.", "The surface stress is rough: in our test on one face of a metal, it went from 0.8 to 1.9 N/m with the mesh and the thickness.", "The cut breaks 11.5 Co–O (1.90 Å) and 11.5 Pd–Pd (2.83 Å) bonds per nm², for the two new faces together.", "With a U, the d or f electrons at a face may have several states, and no other was sought."], "caution": "The crystal's structure or ground state is in some doubt; see the notes after the results.", "values": {"surface_energy_J_per_m2": 1.49, "work_function_eV": 4.98, "tensile_surface_stress_averaged_over_directions_N_per_m": 1.1, "outer_atoms_move_out_from_slab_middle_A": {"O": -0.04}}, "measured": ["Measured on CoPdO2 (R-3m): work function 7.8 eV (single crystal, (0001) face, scanning tunnelling microscopy)."], "structure": {"cell": {"a": 2.829, "c": 17.763}, "sites": [["Co", "3a", 0, 0, 0], ["Pd", "3b", 0, 0, 0.5], ["O", "6c", 0, 0, 0.3877]], "relaxed_in": "r²SCAN+U (U = 2.3 eV on Co)", "starting_structure": "a calculated one from the Materials Project", "slab": {"atoms": 28, "thickness_A": 16.5, "surface_cell": {"a": 2.83, "b": 6.14, "gamma": 90.0}}}, "ground_state": {"method": "r²SCAN+U", "program": "dft", "energy_above_hull_meV_per_atom": 0, "magnetic_order": "none"}, "notes_on_the_results": {"notes": ["The slab is bare and stoichiometric. A learned potential (PET-OMat) chose its cut and starting positions, from which r²SCAN+U relaxed it. A reconstruction may have been missed, and no other thickness was tried.", "The remaining notes are on the crystal's structure and ground state.", "The crystal comes out as a metal with its U, which suits insulators: a U favours moments, and an order of charges or orbitals that would open a gap can be missed."]}, "run_times": {"this_property": ["The learned potential PET-OMat, first guess at the structure, which DFT may not use (4 atoms): 13 s on 4 vCPUs (AMD EPYC).", "The learned potential PET-OMat, screening and relaxations of candidate slabs, 3 runs (at most 112 atoms): from 41 s (1 face) to 2.7 min (12 faces) on 16 vCPUs (AMD EPYC), summing to 4.8 min.", "r²SCAN+U relaxation in a fixed cell, 3 runs (cell with vacuum): from 26 s (12 atoms, 169 k-points, 4 steps) to 24 min (48 atoms, 52 k-points, 7 steps) on 16 vCPUs (AMD EPYC), summing to 26 min.", "r²SCAN+U single point, 3 runs: from 57 s (8 atoms, 2,700 k-points) to 11 min (48 atoms, 100 k-points, cell with vacuum) on 16 vCPUs (AMD EPYC), summing to 13 min.", "r²SCAN+U single point, 3 runs: from 36 s (4 atoms, 4,400 k-points) to 87 s (12 atoms, 400 k-points, cell with vacuum) on 4 vCPUs (AMD EPYC), summing to 3.3 min.", "Together these used 12 vCPU-hours.", "These runs were for 3 cuts of its faces together."]}}